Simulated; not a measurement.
{"formula": "Mg3PdAl3Si2", "space_group": "P-62m", "property": "orbital make-up of the electronic states", "method": {"name": "r²SCAN, with Löwdin's projections of the states", "program": "our DFT code", "known_error": "In our tests on 61 crystals, our DFT code and VASP agreed within 0.05 eV on a centre and 1 point on a share nine times in ten, but another choice of orbitals often changes a share by 10 to 60% of itself, and typically moves a centre by 0.1 eV, or by 0.3 for an early metal's d and 0.7 for a metal's p."}, "notes": ["Our DFT code projects the states on free atoms' orbitals, made orthogonal by Löwdin's method, and our own script averages over energy, so counts and shares are approximate.", "A shell's centre is the mean energy of the middle 80% of its filled states, over all its element's atoms, and its marks are the means around their 10% and 90% points. Its count includes its share of the bonds, so a formally empty shell has one too.", "Energies are from the Fermi level, and states are counted down to −12 eV, or −17 for Al 3p and Si 3p. A shell may have gaps between its marks, so its centre is a mean and needn't be a level. Weight in a distant band can pull a mark far out, and the centre too.", "Densities of states are of both spins, and are converged to about 5%, except beside narrow peaks and in dips. Those at the Fermi level are averaged over about 0.1 eV, so beside a steep edge they take in its tail.", "The rest of the states lies in shells that aren't named, such as most elements' outer s, or in no orbital, as between the atoms. Most metals' empty p shells aren't projected on, so their neighbours' counts and shares take in part of that weight."], "values": {"filled_shells": {"Pd 4d": {"electrons_per_atom": 9.4, "centre_eV": -4.21, "lower_mark_eV": -5.4, "upper_mark_eV": -2.9}, "Al 3p": {"electrons_per_atom": 2.5, "centre_eV": -3.91, "lower_mark_eV": -8.5, "upper_mark_eV": -0.8}, "Si 3p": {"electrons_per_atom": 3.7, "centre_eV": -3.03, "lower_mark_eV": -6.4, "upper_mark_eV": -0.7}}, "states_at_the_fermi_level_per_eV_per_atom": 0.18, "mean_states_per_eV_per_atom_in_ranges_from_the_fermi_level": {"−1.5 to 0 eV": 0.32, "−0.3 to 0 eV": 0.28, "0 to 0.3 eV": 0.15, "0 to 1.5 eV": 0.24}, "shares_at_the_fermi_level_percent": {"Si 3p": 40, "Al 3p": 35, "Pd 4d": 2, "the rest": 22}, "states_at_the_fermi_level_per_eV_per_atom_of_its_element": {"Pd 4d": 0.036, "Al 3p": 0.19, "Si 3p": 0.33}}, "structure": {"cell": {"a": 6.681, "c": 3.988}, "sites": [["Mg", "3f", 0.4071, 0, 0], ["Pd", "1a", 0, 0, 0], ["Al", "3g", 0.7514, 0, 0.5], ["Si", "2d", "1/3", "2/3", 0.5]], "relaxed_in": "r²SCAN", "starting_structure": "a calculated one from the Alexandria database"}, "ground_state": {"method": "r²SCAN", "program": "our DFT code", "energy_above_hull_meV_per_atom": 0, "magnetic_order": "none"}, "notes_on_the_results": {"notes": ["Within 1.5 eV of the Fermi level the density of states, per eV and atom and averaged over about 0.1 eV, is highest (0.46) at +1.45 eV. Within 1.5 eV of the Fermi level it is lowest (0.13) at +0.30 eV."]}, "run_times": {"this_property": ["Our DFT code, r²SCAN single point with density of states (9 atoms, 324 k-points, 2,448-point k-mesh for the density of states): 14 s on 16 vCPUs (AMD EPYC)."]}}